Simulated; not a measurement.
{"formula": "Ni8Ir2Ga", "space_group": "C2/m", "property": "plasma frequency and Fermi velocity", "method": {"name": "r²SCAN", "program": "The DFT code and BoltzTraP2 26.3.1", "known_error": "In our tests on 28 metals, its plasma frequencies missed the measured ones by 13% in the median and were mostly too high, most of all in the magnets Fe and FeSn, at 1.7 and 2.6 times the measured."}, "notes": ["BoltzTraP2 interpolated the bands from 3724 irreducible k-points. The sums over the Fermi surface are at 300 K, without spin–orbit coupling. The plasma frequency is Drude's, unscreened. All electrons are taken to have one mean free path λ, which isn't calculated. Correlations that make electrons heavier are left out.", "These are the figures of the magnetic order that is given, and can change much with that order.", "The remaining notes are on the crystal's structure and ground state.", "r²SCAN can give a metal moments that are too large, or that the real one lacks, and can choose the wrong order."], "structure": {"cell": {"a": 12.898, "b": 3.587, "c": 5.681, "beta": 105.6}, "sites": [["Ni", "4i", 0.0877, 0, 0.4525], ["Ni", "4i", 0.181, 0, 0.915], ["Ni", "4i", 0.3665, 0, 0.8205], ["Ni", "4i", 0.4544, 0, 0.275], ["Ir", "4i", 0.2755, 0, 0.3591], ["Ga", "2a", 0, 0, 0]], "relaxed_in": "r²SCAN", "starting_structure": "a calculated one from the Alexandria database"}, "values": {"plasma_frequency_eV": 3.19, "rms_fermi_velocity_1e5_m_per_s": 2.1, "resistivity_times_mean_free_path_1e-16_ohm_m2": 12.7, "lowest_plasma_frequency_eV": 2.87, "highest_plasma_frequency_eV": 3.47, "resistivity_times_mean_free_path_along_best_axis_1e-16_ohm_m2": 10.5, "resistivity_times_mean_free_path_along_worst_axis_1e-16_ohm_m2": 15.5, "spin_polarisation_of_current_percent": 37}, "ground_state": {"method": "r²SCAN", "program": "dft", "energy_above_hull_meV_per_atom": 26, "magnetic_order": "ferromagnetic"}, "notes_on_the_results": {"notes": ["The plasma frequency is 3.47 eV along b, 3.22 at 20° from [101] and 2.87 at 24° from [10−1], with a root mean square of 3.19.", "The resistivity times λ is 10.5 × 10⁻¹⁶ Ω m² along b, 13.0 at 29° from [101] and 15.5 at 15° from [10−1], with a harmonic mean of 12.7.", "The mean plasma frequency is 2.65 eV for the majority spin and 1.79 eV for the minority spin, which add in squares. In these sums the two spins have 0.22 and 0.80 states per eV and atom, with root-mean-square velocities of 3.74 and 1.33 × 10⁵ m/s. With one relaxation time, the current's spin polarisation is 37%, in favour of the majority spin."]}, "run_times": {"this_property": ["r²SCAN single point with band energies, 19 runs (11 atoms, 800 k-points, spin-polarised): from 35 s (bands at 168 k-points) to 58 s (bands at 320 k-points) on 16 vCPUs (AMD EPYC), summing to 14 min.", "BoltzTraP2, band interpolation and Boltzmann transport, 3 runs (11 atoms): from 5 s (17 bands, 168 irreducible k-points) to 13 s (18 bands, 1,217 irreducible k-points) on 4 vCPUs (AMD EPYC), summing to 25 s.", "BoltzTraP2, band interpolation and Boltzmann transport (11 atoms, 19 bands, 3,724 irreducible k-points): 49 s on 32 vCPUs (AMD EPYC).", "Together these used 4.2 vCPU-hours."]}}